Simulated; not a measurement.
{"formula": "Ba2DySbO6", "space_group": "Fm-3m", "property": "relaxed structure and formation energy", "method": {"name": "r²SCAN", "program": "our DFT code", "known_error": "On compounds of trivalent lanthanides with 4f in the core in our tests, it missed measured volumes by 1.5% and five formation enthalpies by 0.1 eV per atom on average. Its competing phases and elements may have used one too. Put on one zero, their energies agreed within 0.13 meV per atom in nine of ten, but about one magnetic run in fifty ended in another state."}, "notes": ["A learned potential took the relaxation's first steps, and DFT finished it. No distortion of lower symmetry was looked for, except any that an order of spins or orbitals brings, so the crystal may be unstable against one.", "The values with spin–orbit coupling rest on a further run, with no atom moved. All the others leave it out.", "The hull is built from a list of measured and predicted phases of these elements, in the same method. Most of those were relaxed by a learned potential and then loosely by DFT, which in a few left the potential's cell as it was.", "Dy is calculated as trivalent, with its 4f electrons held in the core, so their moment and levels are left out. Its PAW file is pslibrary's, regenerated with an added f projector that was set by agreement with VASP.", "The gap in r²SCAN is usually too narrow, but the 4f levels that are left out, above all Pr's and Tb's, can really lie inside a wide gap, and make the real one narrower still.", "Its values with spin–orbit coupling are our DFT code's without it, plus the changes that VASP finds in r²SCAN, since our DFT code can't add it with our PAW files that hold 4f electrons in the core."], "structure": {"cell": {"a": 8.434}, "sites": [["Ba", "8c", 0.25, 0.25, 0.25], ["Dy", "4a", 0, 0, 0], ["Sb", "4b", 0.5, 0.5, 0.5], ["O", "24e", 0.2639, 0, 0]], "relaxed_in": "r²SCAN", "before_relaxation": {"source": "a measured one from the Crystallography Open Database", "space_group": "Fm-3m", "cell": {"a": 8.431}, "sites": [["Ba", "8c", 0.25, 0.25, 0.25], ["Dy", "4a", 0, 0, 0], ["Sb", "4b", 0.5, 0.5, 0.5], ["O", "24e", 0.265, 0, 0]]}}, "values": {"formation_energy_eV_per_atom": -2.962, "energy_above_hull_meV_per_atom": 0, "band_gap_eV": 4.67, "gap_is_direct": true, "least_direct_gap_eV": 4.67, "density_g_per_cm3": 7.25, "volume_Å3_per_atom": 15.0, "magnetic_order_without_4f_moments": "none", "formation_energy_with_spin_orbit_eV_per_atom": -2.954, "band_gap_with_spin_orbit_eV": 4.67, "least_direct_gap_with_spin_orbit_eV": 4.67, "dimensions_of_bonding": 3, "is_polar": false, "nearest_neighbours_Å": {"Sb–O": 1.99, "Dy–O": 2.23, "Ba–O": 2.98}, "neighbours": {"Ba": "12 O at 2.98 Å [BaO₁₂ cuboctahedron]", "Dy": "6 O at 2.23 Å [DyO₆ octahedron]", "Sb": "6 O at 1.99 Å [SbO₆ octahedron]", "O": "1 Sb at 1.99 Å, 1 Dy at 2.23 Å and 4 Ba at 2.98 Å"}, "shortest_distances_of_other_pairs_Å": {"Ba–Dy": 3.65, "Ba–Sb": 3.65}, "lowest_mixture_of_other_formulas": [{"formula": "Ba4Sb2O9", "space_group": "P6_3/m", "share_of_atoms": 0.375, "formation_energy_eV_per_atom": -2.485, "structure_is_by_analogy": true}, {"formula": "Ba4DySbO8", "space_group": "Cmmm", "share_of_atoms": 0.35, "formation_energy_eV_per_atom": -2.915, "structure_is_by_analogy": true}, {"formula": "Dy3SbO7", "space_group": "C222_1", "share_of_atoms": 0.275, "formation_energy_eV_per_atom": -3.269, "structure_is_by_analogy": true}], "energy_above_that_mixture_meV_per_atom": -111}, "measured": ["Measured at an unlisted temperature: a = 8.431 Å (Zeitschrift für anorganische und allgemeine Chemie 510, 194, 1984; COD 1535923). The relaxed volume is 0.1% larger. In the measured cell, the relaxed fractional coordinates put every atom within 0.01 Å of its measured place.", "Measured: band gap 4.52 eV (UV-Vis reflectance).", "Measured: density 7.259 g/cm³ (cubic).", "Measured: volume 14.98 Å³/atom (diffraction)."], "notes_on_the_results": {"notes": ["The formation energy is relative to bcc Ba, hcp Dy (with weak ferromagnetic 5d moments in r²SCAN; another order or stacking of that metal may lie slightly lower), rhombohedral Sb and O₂ molecules.", "No other structure of this formula was found to lie lower.", "The relaxed crystal is itself among the listed phases, one from the Materials Project, and the Materials Project or the COD lists a sample in its space group.", "Formation energies here have false steps from one lanthanide to the next. In our tests against measurement, and relative to La₂O₃, the sesquioxides in plain r²SCAN are bound too weakly by 0.4 eV for each Pr, 0.25 for Nd and 0.1 for Sm, and too strongly for Tb to Tm. The steps are smaller in alloys. The energy above the hull mostly cancels these steps. These calculations overstate the lanthanides' contraction. In our r²SCAN tests against measured cells, insulators' volumes were typically 2% too large with Pr or Nd and 1 to 2% too small with Dy to Tm, against 0.5% too large with Y, La or Lu.", "No moments survive from a start with parallel spins.", "The band gap is direct, at Γ.", "In VASP's r²SCAN, the gap with spin–orbit coupling is 4.65 eV, against 4.65 eV without it."]}, "run_times": {"relaxation_and_ground_state": ["Our DFT code, r²SCAN single point, 2 runs (10 atoms): 4 s (7×7×7 k-mesh) and 7 s (4×4×4 k-mesh, spin-polarised) on 4 vCPUs (AMD EPYC).", "Our DFT code, r²SCAN relaxation (10 atoms, 4×4×4 k-mesh, 5 steps): 8 s on 4 vCPUs (Intel Xeon).", "Our DFT code, r²SCAN single point with band energies, 2 runs (10 atoms, 4×4×4 k-mesh): 5 s (bands at 2 k-points) and 6 s (bands at 32 k-points) on 4 vCPUs (AMD EPYC)."]}}